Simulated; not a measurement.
{"formula": "Sr2MgMoO6", "space_group": "I4/m", "property": "point defect", "of": {"defect": "Al on Mg's site"}, "method": {"name": "r²SCAN supercell at one k-point, searched from several starting structures in PBEsol, corrected for its size, and set against HSE06's band edges", "program": "VASP 6.6.1, with our DFT code for the band edges and the permittivity, and pydefect 0.10.1 for the correction"}, "notes": ["Charges from +1 to −1 were calculated, in a supercell of 60 atoms whose images lie 9.6 Å apart. There, at one mean-value k-point, away from Γ, VASP relaxed nine defect structures with PBEsol, and then, with r²SCAN, the best at each charge that the defect held. A relaxation stops, often at its first step in the second functional, once it is predicted to gain under 4 meV more in the first or 8 meV in the second, and that gain is counted. One that runs out of steps may have up to 50 meV left. The size correction (after Kumagai and Oba) uses a static permittivity of 21 to 25 by axis.", "Only the nearest neighbours are listed, so longer bonds may be left out. In such a compound of Mo, HSE06's gap may be too wide as well as too narrow, and the levels' depths err with it. The edges' error also passes into the formation energies of charged states, and of those with a shallow or localised carrier.", "The remaining notes are on the crystal's structure and ground state.", "A measured crystal that otherwise matches it is reported with a distortion to a lower symmetry, which the calculated one lacks.", "The gap in r²SCAN is typically 20 to 30% too narrow, by our tests."], "caution": "Some of these results are doubtful; see the notes after them.", "structure": {"cell": {"a": 5.559, "c": 7.959}, "sites": [["Sr", "4d", 0, 0.5, 0.25], ["Mg", "2a", 0, 0, 0], ["Mo", "2b", 0, 0, 0.5], ["O", "4e", 0, 0, 0.259], ["O", "8h", 0.2239, 0.2946, 0]], "relaxed_in": "r²SCAN", "starting_structure": "a measured one from the Crystallography Open Database"}, "values": {"host_band_gap_eV": 3.54, "stable_charges": [1], "further_charges_may_be_stable": true, "transition_levels": [], "formation_energy_with_fermi_level_at_valence_band_top_eV": {"+1": -3.19}, "formation_energy_with_fermi_level_in_mid_gap_eV": -1.42, "growth_for_these_energies": {"favours_the_defect": "most", "chemical_potentials_from_elements_at_0_K_eV": {"Al": -3.56, "Mg": -2.91}, "in_equilibrium_with": ["solid Sr₂AlMoO₆ from Alexandria"]}}, "ground_state": {"method": "r²SCAN", "program": "our DFT code", "energy_above_hull_meV_per_atom": 0, "magnetic_order": "none"}, "notes_on_the_results": {"notes": ["Aligned by the mean electrostatic potential, HSE06's valence-band top lies 0.73 eV below r²SCAN's, and its conduction-band bottom 0.24 eV above r²SCAN's, whose gap is 2.57 eV with the supercell's settings. Unless it is said below, a deep level stays put while those edges move, so its depth changes by that edge's shift.", "It isn't known whether the defect can turn negative.", "At a charge of +1, it has 6 O at 1.93 to 1.97 Å, where Mg had 6 O at 2.06 Å. At a charge of 0 the defect has the localised electron. 70% of its orbital is on one Mo, with 13% in all on two O nearby. The Mo's 6 bonds to O, of 1.90 to 2.00 Å, lengthen by between 0.00 and 0.08 Å.", "The following capture's numbers are only for information, and aren't settled, since the energy of one of its two charges isn't. At a charge of 0 the defect can capture a hole from the valence-band top, which frees 3.07 eV. The atoms then move, by 1.8 amu^½ Å in mass-weighted distance, and give 0.77 eV to phonons, so the emission peaks at 2.29 eV. Of that relaxation, 0.33 eV is the correction for the cell's size, mostly for the ions' polarisation beyond it. The motion and its forces are only those within the cell. By the forces that set off that motion, the phonons' mean energy is 77 meV, and so the Huang–Rhys factor is 10. That makes the band 0.57 eV wide at half its height in the cold, and 0.60 eV at 300 K. The two states' parabolas cross 1.7 eV up, which is the classical barrier to capture without light. Any error in HSE06's gap passes into these energies.", "At a charge of −1 the extra electrons spread widely from each of the search's usual starting structures that settled in PBEsol, whose conduction band lies too low. So three distorted starting structures were relaxed again at a k-point where that band lies 0.07 eV higher. None gave a settled structure with those electrons localised in the gap. A DX centre isn't ruled out.", "An electron traps itself beside it by 0.47 eV, and in the perfect crystal by 0.34 eV, so the defect hardly binds it, and the energy and levels at a charge of 0 aren't counted.", "These numbers aren't settled, and are only for information. With the Fermi level at the valence-band top, the formation energy came out at −0.12 eV at a charge of 0. A localised carrier's energy is from an orbital of the distorted cell without it, and moves with its band edge from r²SCAN to HSE06. Counted from the valence-band top, the runs put the level (+1/0) at 3.07 eV.", "O₂ is taken as no richer than at 1000 K and 1 bar, and all else is at 0 K. With the Fermi level less than 3.19 eV above the valence-band top its energy is below zero, so it would form until it had pushed the Fermi level back.", "The remaining notes are on the crystal's structure and ground state.", "The crystal's relaxation began in space group P-1 with 10 atoms in the primitive cell, and ended within 0.03 Å of the higher symmetry of space group I4/m."], "on_the_method": {"known_error": "Twenty donors' levels were 0.15 eV from measured ones on average, but the seven deeper than 0.1 eV were 0.4 off and the worst 1.4; formation energies were 0.5 eV off for Schottky and Frenkel pairs, nearly all in halides, and a like calculation of neutral oxygen vacancies was 0.8 eV off."}}, "run_times": {"this_property": ["Our DFT code, r²SCAN single point (10 atoms, 4×4×4 k-mesh): 7 s on 4 vCPUs (AMD EPYC).", "Our DFT code, r²SCAN single point (10 atoms, 7×7×7 k-mesh): 10 s on 16 vCPUs (AMD EPYC).", "Our DFT code, HSE06 single point with band energies (10 atoms, 4×4×4 k-mesh, bands at 1 k-point): 35 s on 16 vCPUs (AMD EPYC).", "Our DFT code, r²SCAN single point with band energies (10 atoms, 210 k-points, bands at 4 k-points): 16 s on 4 vCPUs (AMD EPYC).", "Our DFT code, r²SCAN DFPT Γ-point phonons, permittivity and Born charges with their ground state (10 atoms, 5×5×5 k-mesh, further k-points of its own for the field's response): 34 s on 16 vCPUs (AMD EPYC).", "pydefect, finite-size charge corrections, 15 runs: 2 to 3 s each on 4 vCPUs (AMD EPYC), summing to 39 s.", "Its runs, timed or not, include those on the perfect crystal, and any on an element, but not those behind its hull of competing phases."]}}